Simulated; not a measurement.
{"material": "amorphous Ta₇₅Ti₂₅ oxide", "nominal_atomic_percent": {"O": 70.37, "Ta": 22.22, "Ti": 7.41}, "how_its_cells_were_made": "The learned potential PET-MAD-S 1.6 cooled 6 melts of about 99 atoms (starting temperature 4000 to 4400 K) at 88 to 96 K/ps, with its pressure corrected to DFT's, to 45% of their starting temperature, and then to 300 K in a few ps. VASP, in r²SCAN+rVV10 without spin, then relaxed each glass's atoms and volume at 0 K. Springs kept the hot anions from pairing. So fast a quench leaves more disorder than a real glass has, and the composition may really crystallise or unmix.", "cell": "Number 1 of 6. One cell's values scatter about the glass's.", "atoms_in_the_cell": {"O": 69, "Ta": 22, "Ti": 7}, "structure": {"method": "A learned potential's quench, last relaxed in r²SCAN+rVV10 by our DFT code.", "cubic_cell_side_angstrom": 10.882, "positions_angstrom": {"O": [[6.35, 5.05, 7.93], [2.22, 0.82, 4.84], [6.19, 4.13, 2.62], [2.81, 9.62, 10.53], [6.23, 9.63, 2.43], [1.5, 4.16, 5.17], [4.59, 2.36, 1.35], [3.49, 9.29, 3.4], [1.3, 3.25, 8.64], [4.7, 10.8, 5.49], [6.94, 5.4, 4.84], [10.85, 2.26, 6.66], [2.73, 0.42, 1.77], [2.99, 8.74, 5.94], [9.08, 0.31, 6.96], [10.2, 3.42, 4.28], [2.56, 4.49, 1.96], [6.98, 3.02, 0.01], [5.62, 8.58, 4.68], [9.88, 0.2, 2.0], [8.63, 9.03, 0.89], [5.73, 2.51, 5.87], [8.12, 3.27, 6.4], [2.68, 6.46, 7.37], [10.36, 0.88, 4.47], [8.11, 7.85, 8.66], [1.56, 9.05, 8.31], [3.2, 2.28, 6.7], [6.31, 8.25, 10.68], [7.01, 0.84, 1.01], [9.14, 8.7, 6.52], [2.2, 0.69, 8.78], [9.62, 2.96, 9.18], [6.43, 7.02, 2.52], [5.54, 1.24, 3.54], [2.29, 2.59, 0.03], [4.77, 1.8, 9.21], [9.81, 2.91, 0.91], [7.62, 10.53, 9.73], [7.79, 10.63, 4.66], [1.11, 9.32, 3.05], [1.02, 5.73, 3.35], [4.52, 4.82, 6.16], [5.34, 10.53, 10.58], [3.48, 2.97, 3.84], [4.31, 6.92, 9.51], [7.38, 1.77, 8.45], [3.74, 4.21, 8.83], [0.05, 6.97, 8.22], [5.31, 7.27, 7.0], [0.47, 4.8, 0.05], [0.6, 9.52, 5.69], [0.56, 6.85, 5.55], [4.31, 9.4, 8.36], [3.84, 6.37, 3.61], [8.26, 5.12, 1.26], [6.7, 9.76, 7.18], [0.67, 9.52, 0.62], [2.11, 7.35, 1.02], [8.11, 2.34, 2.99], [4.24, 8.42, 1.3], [0.24, 1.04, 10.36], [9.2, 5.9, 3.67], [1.0, 2.3, 2.83], [8.82, 5.3, 9.46], [10.14, 9.86, 9.02], [10.46, 7.15, 1.6], [9.51, 8.91, 3.72], [9.41, 5.49, 6.43]], "Ta": [[9.57, 10.01, 5.25], [8.41, 9.65, 8.21], [7.41, 5.55, 2.95], [1.48, 7.79, 6.93], [4.22, 1.74, 5.15], [3.04, 2.38, 8.59], [6.34, 2.28, 2.13], [9.93, 1.89, 2.63], [4.38, 5.74, 7.98], [10.52, 5.32, 4.83], [9.22, 6.43, 8.07], [6.35, 4.31, 6.22], [10.14, 9.03, 1.93], [1.03, 10.29, 9.67], [0.84, 2.32, 5.02], [9.02, 2.18, 7.52], [0.46, 2.92, 10.26], [5.05, 9.03, 6.67], [4.53, 8.7, 10.14], [1.05, 5.97, 1.42], [2.52, 9.42, 1.61], [6.39, 1.25, 9.98]], "Ti": [[8.53, 4.02, 10.8], [2.11, 9.83, 4.64], [6.93, 9.69, 0.68], [2.78, 4.85, 3.71], [4.82, 7.85, 3.1], [6.17, 10.33, 4.08], [2.82, 2.29, 1.75]]}}, "density": {"method": "The volume that VASP's r²SCAN+rVV10 gave after the learned potential's quench.", "known_error": "It was 4% from the measured density (root mean square) in 45 oxide glasses and dense films.", "g_per_cm3": 6.98}, "thermal_conductivity": {"method": "Calculated by the harmonic theory of Allen and Feldman, in r²SCAN+rVV10 without spin, by our plane-wave PAW DFT code. That relaxed the cell's atoms again at its volume, to 0.003 eV/Å, and found its force constants by perturbation theory, at 500 eV and Γ. They were interpolated to 4×4×4 wavevectors, with the long-ranged forces of the Born charges. A mode's diffusivity sums its couplings to the others by the heat flux, and we gave that sum's delta function a Gaussian's standard deviation of 1.1 meV, which is four spacings of the lower half of the modes. The modes have Bose–Einstein statistics, and the structure is frozen at every temperature. Anharmonicity, the long free paths of sound waves, any electrons' heat and a film's interfaces are left out.", "known_error": "It usually reads low, and it failed its check on films. For about 55 bulk oxide glasses at room temperature, it gave a median 0.8 of the measured value, and 0.65 to 1.1 for eight in ten. About a quarter of those were measured as diffusivities, which we multiplied by our own heat capacities. For 19 oxide and nitride films the median was 0.8 too, but that range was 0.5 to 1.6, and it predicted the changes between one laboratory's films no better than assuming none. In–Zn and In–Ga–Zn oxides read 0.45 to 0.75, and no oxide of Hf or Zr could be checked. Other temperatures are nearly unchecked, and the cold values can be much lower still, as Si₃N₄'s was at 100 K.", "at_300_k_w_per_m_k": 0.791, "along_x_y_and_z_at_300_k_w_per_m_k": [0.823, 0.795, 0.755], "by_temperature_w_per_m_k": {"100 K": 0.396, "150 K": 0.547, "200 K": 0.655, "250 K": 0.733, "300 K": 0.791, "400 K": 0.866, "500 K": 0.91, "600 K": 0.938}}, "dielectric_response": {"method": "Perturbation theory in r²SCAN+rVV10 by our DFT code, on a shifted 2×2×2 mesh, with the ions' part from the harmonic modes at Γ. One soft mode can dominate that part in a cell.", "known_error": "These weren't themselves checked against measurements. In 356 oxide cells both constants were a median 2% above those of a method in VASP, whose static constant erred by about 25% against measured oxides. That one was 1.6 to 1.8 times too high for five of nine films with much La or Zr, and only 0.4 to 0.6 of the four highest measured constants, those of Nb₂O₅, SrTa₂O₆, LaLuO₃ and a bismuth borate.", "electronic_dielectric_constant": 4.72, "static_dielectric_constant": 25.1, "mean_born_charges_e": {"O": -2.64, "Ta": 6.6, "Ti": 5.28}}, "run_times": ["r²SCAN+rVV10 relaxation, perturbation theory with a field and Allen–Feldman sums in our DFT code (98 atoms): 481 s on 16 vCPUs (AMD EPYC)."]}